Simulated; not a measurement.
{"formula": "Ca4SnS5", "space_group": "I4", "property": "spin–orbit splittings at the band edges", "method": {"name": "r²SCAN with spin–orbit coupling", "program": "dft", "known_error": "In our tests on 11 semiconductors with no atom heavier than tellurium, r²SCAN's split-off energies were typically 5% under the measured ones (in Carrier and Wei, arXiv:cond-mat/0403409), while its gaps are usually too narrow, and its spin splittings have had only one test against measurement (Sakano et al., arXiv:1205.3005)."}, "notes": ["The bands, and so the gap, were made self-consistent with spin–orbit coupling, with no atom moved.", "Coordinates of k are in the reciprocal axes of the conventional cell.", "The remaining notes are on the crystal's structure and ground state.", "The gap in r²SCAN is typically 20 to 30% too narrow, by our tests."], "structure": {"cell": {"a": 9.07, "c": 5.732}, "sites": [["Ca", "8c", 0.1027, 0.3002, 0], ["Sn", "2a", 0, 0, 0.4941], ["S", "2a", 0, 0, 0.0238], ["S", "8c", 0.1028, 0.3054, 0.4988]], "relaxed_in": "r²SCAN", "starting_structure": "a calculated one from the Alexandria database"}, "values": {"r²SCAN_gap_without_the_coupling_eV": 1.69, "r²SCAN_gap_with_the_coupling_eV": 1.68, "valence_top_at": "zone-boundary point k = (0.5, 0.5, 0.5)", "conduction_bottom_at": "zone-boundary point k = (0.5, 0.5, 0)", "valence_spin_splitting_meV": 0, "conduction_spin_splitting_meV": 0, "conduction_spin_splitting_coefficient_α_eV_Å": "under 0.05"}, "ground_state": {"method": "r²SCAN", "program": "dft", "energy_above_hull_meV_per_atom": 32, "magnetic_order": "none"}, "notes_on_the_results": {"notes": ["Without the coupling, neither edge is a threefold level that lies clear of the other bands, so no split-off energy is given.", "Spins at the valence edge: the band's two branches lie within 1 meV of each other. The edge is a valley away from the k-points at which time reversal makes them meet, so it has no linear coefficient.", "Spins at the conduction edge: the band's two branches lie within 1 meV of each other. Near the zone-boundary point k = (0.5, 0.5, 0) they have no splitting that is linear in k, or one with a coefficient under 0.05 eV Å."]}, "run_times": {"this_property": ["r²SCAN+SOC single point with band energies (10 atoms, 45 k-points, with a search for the band edges over many further k-points): 26 s on 16 vCPUs (AMD EPYC)."]}}